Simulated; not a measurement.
{"material": "amorphous Hf₀.₉Zr₀.₁O₁.₇₁N₀.₁₉ on Si", "family": "amorphous insulators on silicon, germanium and other cubic channels", "design": {"channel": "Si", "host": "Hf", "guest": "Zr", "share": 0.1, "nitrogen": 0.1}, "what": "one cell of amorphous Hf₀.₉Zr₀.₁O₁.₇₁N₀.₁₉", "formula": "Hf31Zr3N6O59", "method": "Quenched from the melt with the learned potential PET-MAD, which also gave the vibrations, and relaxed with its cell in r²SCAN (our DFT code). The gap with vibrations is from one snapshot, so its difference from the gap at rest is noisy. A gap is at Γ. It passes over one filled level for every 20 anions, and up to as many empty ones that are spread over fewer than ten atoms. The optical permittivity is from r²SCAN in VASP.", "check_against_measurements": {"summary": "This method failed its check, against internal photoemission from one group on 12 channels and photoemission from seven groups on silicon. Between channels, a change in the insulator's conduction edge over the channel's valence edge was 0.68 eV off (root mean square), where 0.5 was allowed and predicting no change gives 0.70. A change of insulator was 0.69 eV off for electrons, against 0.64, and 0.87 for holes, against 0.92. Without silica, both were about twice as far off as predicting no change. Against internal photoemission, the conduction edges of insulators other than silica lay 0.5 eV too low on silicon, on average, and 0.5 eV too high on germanium. Barriers for holes were 0.7 eV too high on average, and Al₂O₃'s and HfO₂'s on silicon 0.9 to 2.3 eV too high. Nine of the alloy channels weren't compared, SiGe among them. The channel's gap, which the barrier for electrons subtracts, is unchecked, as are the density, the permittivity and the bonds.", "properties": {}}, "caveats": ["By our own rule, a cell is partly crystallised if its cations' strongest Bragg peak is over half a perfect crystal's. Glassy ones have 0.15 to 0.4 of it, and some lie between.", "The hybrid's gaps of these glasses can miss those of real films by about 2 eV either way. Silica's is 9.9 eV against a measured 8.9 (Afanas'ev and Stesmans, 2000)."], "quench_ps": 13.8, "partly_crystallised": true, "density_g_cm3": 9.138, "optical_permittivity_zz": 4.468, "gap_ev": {"r2scan": 3.959, "hse06": 4.923, "dielectric_dependent_pbe0": 5.448, "dielectric_dependent_pbe0_with_vibrations": 5.018}, "cations": {"Hf": {"anions_around": 6.548, "median_bond_angstrom": 2.12}, "Zr": {"anions_around": 7.0, "median_bond_angstrom": 2.194}}, "largest_force_left_ev_angstrom": 0.028, "structure_from_learned_potential": {"lattice_angstrom": [[10.834, 0.0, 0.0], [0.0, 10.834, 0.0], [0.0, 0.0, 10.834]], "sites_fractional": [["Hf", 0.0853, 0.938, 0.6513], ["Hf", 0.9983, 0.084, 0.3965], ["Hf", 0.7378, 0.2698, 0.3875], ["Hf", 0.3682, 0.8224, 0.5901], ["Hf", 0.0144, 0.8218, 0.191], ["O", 0.5864, 0.4876, 0.7702], ["O", 0.0584, 0.2316, 0.0772], ["Hf", 0.7314, 0.9933, 0.178], ["O", 0.0574, 0.5805, 0.8132], ["O", 0.3684, 0.2124, 0.6376], ["O", 0.4243, 0.3105, 0.1075], ["O", 0.1689, 0.8016, 0.5376], ["O", 0.7715, 0.0318, 0.7819], ["Hf", 0.5644, 0.4442, 0.1195], ["O", 0.0131, 0.4752, 0.3899], ["O", 0.5559, 0.7215, 0.9247], ["O", 0.0726, 0.6722, 0.0745], ["O", 0.8503, 0.8389, 0.0814], ["Zr", 0.2681, 0.6271, 0.1192], ["O", 0.5188, 0.7637, 0.6961], ["O", 0.7821, 0.76, 0.6141], ["O", 0.2615, 0.0932, 0.1436], ["Hf", 0.0917, 0.6671, 0.4287], ["O", 0.3288, 0.7033, 0.958], ["Hf", 0.5292, 0.3229, 0.6567], ["N", 0.3809, 0.8211, 0.1725], ["Hf", 0.7489, 0.427, 0.84], ["Hf", 0.4497, 0.6154, 0.8105], ["O", 0.6163, 0.8793, 0.0821], ["O", 0.8776, 0.9622, 0.289], ["O", 0.5433, 0.9953, 0.867], ["O", 0.6043, 0.2205, 0.513], ["O", 0.0466, 0.9456, 0.0429], ["O", 0.8333, 0.5953, 0.9134], ["N", 0.9282, 0.7113, 0.3299], ["Hf", 0.718, 0.729, 0.0077], ["Hf", 0.1832, 0.5398, 0.6843], ["O", 0.693, 0.5881, 0.1272], ["O", 0.4145, 0.1074, 0.3173], ["O", 0.4894, 0.2351, 0.8431], ["Hf", 0.6633, 0.1438, 0.8818], ["O", 0.7018, 0.272, 0.7477], ["O", 0.3317, 0.4503, 0.7686], ["O", 0.7011, 0.9662, 0.5332], ["Hf", 0.5483, 0.0395, 0.4429], ["Hf", 0.8728, 0.265, 0.0707], ["Hf", 0.893, 0.6744, 0.7384], ["O", 0.893, 0.232, 0.2614], ["Hf", 0.2984, 0.956, 0.2764], ["O", 0.4968, 0.9965, 0.6343], ["O", 0.0101, 0.6062, 0.5914], ["Hf", 0.4384, 0.8561, 0.9975], ["O", 0.8419, 0.4878, 0.6937], ["O", 0.4593, 0.5013, 0.9745], ["O", 0.7745, 0.81, 0.8443], ["O", 0.4953, 0.4577, 0.5443], ["O", 0.1106, 0.3644, 0.6256], ["Hf", 0.5069, 0.7574, 0.3198], ["Hf", 0.6597, 0.8941, 0.6996], ["O", 0.3031, 0.6763, 0.7043], ["N", 0.41, 0.9021, 0.4213], ["N", 0.7929, 0.0962, 0.021], ["O", 0.1127, 0.9483, 0.3013], ["O", 0.6665, 0.3914, 0.2634], ["O", 0.9535, 0.9397, 0.5158], ["Hf", 0.3842, 0.5036, 0.4111], ["Hf", 0.315, 0.2442, 0.2456], ["Hf", 0.9355, 0.4123, 0.5534], ["O", 0.687, 0.3357, 0.0036], ["O", 0.183, 0.7095, 0.2712], ["O", 0.252, 0.2019, 0.8711], ["O", 0.6327, 0.905, 0.3228], ["O", 0.9964, 0.8261, 0.7744], ["N", 0.1425, 0.2165, 0.348], ["O", 0.2244, 0.5391, 0.4953], ["O", 0.2695, 0.9518, 0.6925], ["O", 0.4191, 0.6788, 0.4622], ["O", 0.1204, 0.0965, 0.5522], ["Hf", 0.7909, 0.564, 0.3004], ["Hf", 0.2193, 0.2481, 0.5304], ["Hf", 0.0158, 0.5181, 0.9814], ["Zr", 0.3392, 0.3554, 0.9317], ["O", 0.785, 0.4461, 0.4496], ["O", 0.9282, 0.4493, 0.1438], ["O", 0.8973, 0.2329, 0.496], ["O", 0.3542, 0.3176, 0.4138], ["N", 0.6768, 0.6809, 0.3723], ["O", 0.3121, 0.979, 0.9331], ["Hf", 0.0606, 0.3604, 0.2567], ["Hf", 0.9049, 0.9495, 0.9032], ["O", 0.1974, 0.468, 0.9986], ["Hf", 0.3839, 0.075, 0.7809], ["O", 0.9171, 0.3621, 0.9143], ["Hf", 0.1542, 0.0873, 0.9865], ["Zr", 0.7928, 0.8274, 0.4316], ["O", 0.4441, 0.5681, 0.2342], ["O", 0.6645, 0.1272, 0.2911], ["O", 0.2293, 0.4365, 0.2337], ["O", 0.043, 0.049, 0.8255]]}, "structure_after_r2scan": {"lattice_angstrom": [[10.703, 0.316, 0.13], [0.316, 10.758, -0.437], [0.13, -0.437, 10.815]], "sites_fractional": [["Hf", 0.0876, 0.9501, 0.6599], ["Hf", 0.9928, 0.089, 0.4185], ["Hf", 0.7007, 0.2854, 0.3911], ["Hf", 0.3789, 0.8091, 0.5964], ["Hf", 0.0186, 0.845, 0.1876], ["O", 0.5818, 0.485, 0.7628], ["O", 0.0312, 0.2221, 0.1046], ["Hf", 0.7303, 0.0261, 0.1853], ["O", 0.0749, 0.5641, 0.8117], ["O", 0.3583, 0.1913, 0.6454], ["O", 0.478, 0.2958, 0.0891], ["O", 0.1866, 0.8161, 0.5306], ["O", 0.777, 0.0235, 0.7787], ["Hf", 0.5606, 0.4607, 0.1258], ["O", 0.0267, 0.4975, 0.3543], ["O", 0.5575, 0.7188, 0.9449], ["O", 0.072, 0.6844, 0.0696], ["O", 0.8528, 0.8556, 0.0851], ["Zr", 0.2867, 0.6549, 0.1064], ["O", 0.5217, 0.7586, 0.7175], ["O", 0.7929, 0.7638, 0.6162], ["O", 0.3873, 0.0249, 0.1655], ["Hf", 0.0997, 0.6851, 0.4266], ["O", 0.3214, 0.7346, 0.9505], ["Hf", 0.4972, 0.3227, 0.685], ["N", 0.4055, 0.7925, 0.1737], ["Hf", 0.7682, 0.4202, 0.8144], ["Hf", 0.4446, 0.6215, 0.8244], ["O", 0.6224, 0.9076, 0.0808], ["O", 0.8734, 0.9876, 0.2988], ["O", 0.5449, 0.9994, 0.8665], ["O", 0.5791, 0.2316, 0.5243], ["O", 0.0539, 0.9547, 0.0395], ["O", 0.8387, 0.5943, 0.9109], ["N", 0.9426, 0.7339, 0.3214], ["Hf", 0.7217, 0.7378, 0.0148], ["Hf", 0.201, 0.5243, 0.6665], ["O", 0.6886, 0.6039, 0.1468], ["O", 0.3542, 0.1145, 0.3901], ["O", 0.4797, 0.2348, 0.8479], ["Hf", 0.6629, 0.1446, 0.8796], ["O", 0.6942, 0.2644, 0.7486], ["O", 0.3316, 0.4474, 0.7975], ["O", 0.6937, 0.977, 0.5478], ["Hf", 0.5382, 0.0326, 0.4586], ["Hf", 0.8563, 0.281, 0.067], ["Hf", 0.9056, 0.6703, 0.731], ["O", 0.7906, 0.2255, 0.2317], ["Hf", 0.3017, 0.9243, 0.2939], ["O", 0.4875, 0.9753, 0.6385], ["O", 0.0296, 0.6178, 0.5862], ["Hf", 0.4436, 0.8822, 0.0188], ["O", 0.8577, 0.4777, 0.6688], ["O", 0.4333, 0.5168, 0.0032], ["O", 0.7754, 0.8088, 0.8528], ["O", 0.3745, 0.4002, 0.5612], ["O", 0.1181, 0.3677, 0.6036], ["Hf", 0.5354, 0.7368, 0.322], ["Hf", 0.6607, 0.8872, 0.7082], ["O", 0.3156, 0.6628, 0.6935], ["N", 0.4255, 0.8791, 0.4239], ["N", 0.7894, 0.1026, 0.0136], ["O", 0.1154, 0.9845, 0.2905], ["O", 0.5633, 0.396, 0.3089], ["O", 0.9584, 0.9395, 0.5237], ["Hf", 0.4024, 0.4923, 0.4071], ["Hf", 0.4079, 0.2004, 0.2277], ["Hf", 0.9599, 0.3945, 0.4991], ["O", 0.6926, 0.3671, 0.9977], ["O", 0.1904, 0.7535, 0.2673], ["O", 0.2364, 0.2117, 0.8671], ["O", 0.6442, 0.9114, 0.3233], ["O", 0.0018, 0.8268, 0.7684], ["N", 0.0771, 0.2545, 0.3782], ["O", 0.2339, 0.5604, 0.4656], ["O", 0.2679, 0.9385, 0.7123], ["O", 0.4666, 0.6523, 0.4727], ["O", 0.129, 0.1002, 0.5549], ["Hf", 0.8377, 0.5784, 0.2898], ["Hf", 0.2402, 0.2394, 0.5065], ["Hf", 0.0179, 0.5229, 0.98], ["Zr", 0.3322, 0.3423, 0.9629], ["O", 0.7975, 0.4424, 0.4046], ["O", 0.9278, 0.454, 0.1401], ["O", 0.8594, 0.2304, 0.4892], ["O", 0.2961, 0.3454, 0.3216], ["N", 0.7064, 0.6883, 0.3847], ["O", 0.3094, 0.9988, 0.946], ["Hf", 0.1159, 0.3456, 0.2297], ["Hf", 0.905, 0.9498, 0.9097], ["O", 0.1876, 0.4606, 0.058], ["Hf", 0.3765, 0.0713, 0.7847], ["O", 0.9249, 0.3569, 0.9057], ["Hf", 0.1476, 0.1019, 0.9862], ["Zr", 0.7989, 0.8438, 0.4342], ["O", 0.4193, 0.5699, 0.2369], ["O", 0.5889, 0.1368, 0.2925], ["O", 0.2562, 0.2289, 0.1114], ["O", 0.0374, 0.0588, 0.8332]]}, "run_times": ["r²SCAN and HSE06 on the channel's crystal in our DFT code (8 atoms): 26 s on 16 vCPUs (Intel Xeon).", "melt, quench and vibrations of the glass with PET-MAD, 6 runs (99 atoms): 2,649 to 2,935 s each on 4 vCPUs (AMD EPYC).", "r²SCAN relaxation of the glass in our DFT code, 6 runs (99 atoms): 264 to 1,214 s each on 16 vCPUs (AMD EPYC, Intel Xeon).", "levels of the glass in our DFT code, once with HSE06 and twice with dielectric-dependent PBE0, 6 runs (99 atoms): 706 to 851 s each on 16 vCPUs (AMD EPYC, Intel Xeon).", "melt and quench of the insulator on the channel with PET-MAD, 10 runs (216 atoms): 578 to 5,066 s each on 16 vCPUs (AMD EPYC, Intel Xeon).", "r²SCAN relaxation of the stack in our DFT code, 10 runs (216 atoms): 151 to 537 s each on 16 vCPUs (AMD EPYC, Intel Xeon)."]}